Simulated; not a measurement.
{"fragment": "SiBr", "formula": "SiBr", "covered_by": "Si*, 24 in the cell, or 17.7 a nm²", "face": "Mo₃Si(110)", "about": "Part of a network of reactions for the thermal atomic layer deposition of Mo3Si on itself. The slab was cut from the crystal at rev-vdW-DF2's lattice (a = 4.891 Å), and is 6.7 Å thick, with its lowest 44% of atoms held and Si outermost. In rev-vdW-DF2 it had the lowest surface energy of 15 endings of 5 low-index faces that aren't polar, each in its smallest cell, at chemical potentials midway between those of the film's equilibria with its two neighbouring solids. In rev-vdW-DF2's tests of this slab with Cl, CO and an adatom, a finer k-mesh than the energies' moved an energy of adsorption by up to 0.008 eV (0.5%), a wider cell (where the site was the same) by 0.005 eV (0.3%), and more held layers by 0.05 eV (3.1%), where the percentages are of those energies' mean size.", "method": "Plane-wave PAW DFT in our DFT code. rev-vdW-DF2 made the structures and vibrations, from starts that learned potentials proposed, and r²SCAN+rVV10, optB88-vdW and RPBE are single points on those structures. optB88-vdW is close kin to rev-vdW-DF2, so their agreement shows little. RPBE has no dispersion, so it binds large fragments too weakly, to the slab and to each other. A star marks what is adsorbed. Energies are electronic, with no zero-point energy unless they say so. PET-MAD ran with D3 dispersion. The slab is Mo48Si24, with its lowest 32 atoms held, in a cell of 1.35 nm² by 25 Å, with a dipole correction. Its k-mesh is 2×2 shifted for structures and 3×3 shifted for energies, which are extrapolated from a Gaussian smearing of 0.2 eV. Each energy had a search for lower electronic states. rev-vdW-DF2's also tested for a magnet, and the other methods have spin only where it found one. In a bond or a structure the slab's atoms are marked (s) and the layer's (l), and z is from the slab's highest atom under the layer alone. Atoms count as bonded within 1.22 times the sum of their covalent radii plus 0.1 Å, and hollows of different stacking aren't told apart. Wavenumbers are with the slab held still, so by the reduced mass the stretch of a bond to one of its atoms is too low, by up to about half where that atom is much the lighter. The layer is held still too, so the stretch of a heavy atom's bond to one of its light atoms can be several times too low. The layer serves as the surface. Its atoms stay near their places in the lowest arrangement found in which all touch the slab, and none of the slab's moves by over about 1.8 Å. Each energy is taken against that layer alone. Whatever the equation names is added to the whole layer. Whether such a layer would form, or last at a process's temperature, isn't tested here.", "the_layer_alone_in_rev-vdW-DF2": {"copies_by_their_bonds": {"Si to 1 Si": 7, "Si to 3 Mo and 2 Si": 5, "Si to 2 Mo and 2 Si": 4, "Si to 1 Mo": 3, "Si to 2 Mo and 1 Si": 2, "Si to 3 Mo and 1 Si": 2, "Si to 3 Mo and 3 Si": 1}, "contacts_of_bonding_length_between_copies": {"Si–Si": 40}}, "known_errors": ["Against 9 binding energies of H, O and small molecules on Ru, Rh and Ir, derived from measurements, the mean absolute error was 0.33 eV (29% of the mean size) in rev-vdW-DF2, 0.49 (43%) in r²SCAN+rVV10, 0.33 (29%) in optB88-vdW and 0.29 (25%) in RPBE. In rev-vdW-DF2, all of them were too strong. RPBE's error is mostly that of NH₃ and two alkanes, which it binds too weakly or not at all. In rev-vdW-DF2, 7 differences between them of over 0.2 eV (0.61 on average) were 25% off, and 100% had the right sign. So rev-vdW-DF2 missed our pass mark (0.2 eV and 25%, with differences under 50% off and 85% right in sign). Trends between faces are barely tested. No measured case had a halogen, a precursor or a large ligand, or was on Mo or a compound.", "That check is of clean faces. Among spectators only two values were checked, water's binding among O on Ru and CO's barrier to burning among O on Rh (with 0.44 of a layer, against the measured 0.5), and the mean absolute error was 0.18 eV (20% of the mean size) in rev-vdW-DF2, 0.33 (37%) in r²SCAN+rVV10, 0.18 (21%) in optB88-vdW and 0.27 (30%) in RPBE. These are too few for a pass.", "A lower arrangement may exist. A fragment that is no step's reactant has seldom had such a start.", "Of 161 random states and tops on covered faces, a search twice as long from another seed found one lower by over 0.1 eV for 29 (18%), by 1.12 eV at most, and only a higher one for 25. It found one for 1 of the 2 that had none.", "In 14 random cases with no spin in the narrower cells, VASP's r²SCAN+rVV10 gave the saddles' heights over their two ends within 0.008 eV of this program's on average (1.0% of their mean size), and 0.04 eV at worst."], "search": "The learned potential PET-MAD relaxed 40 starts, and then 16 changes to the lowest. Another learned potential relaxed the lowest again, with more starts. DFT relaxed 4 of the proposed structures.", "reaction": "SiH4(g) + HBr(g) → SiBr* + 2.5 H2(g)", "its_energy_eV": {"covered": {"rev-vdW-DF2": -1.52, "r²SCAN+rVV10": -1.67, "optB88-vdW": -1.49, "RPBE": -1.14, "range": "0.53 eV, 36% of their mean size (0.18 eV without RPBE)", "signs": "agree"}, "clean": {"rev-vdW-DF2": -1.57, "r²SCAN+rVV10": -1.59, "optB88-vdW": -1.49, "RPBE": -1.15}}, "rise_from_the_clean_face_eV": {"rev-vdW-DF2": 0.05, "r²SCAN+rVV10": -0.08, "optB88-vdW": 0.0, "RPBE": 0.01, "range": "0.13 eV, of values near zero (0.13 eV without RPBE)", "signs": "differ"}, "in_rev-vdW-DF2": {"bonded": "Si to 3 Si", "bonded_on_the_clean_face": "Si to 2 Mo and 2 Si", "bonds_to_the_slab_Å": {"Si1–Si(l)": [2.4, 2.42, 2.42]}, "own_bonds_Å": {"Si1–Br2": 2.27}, "bader_charge_e": -0.02, "bader_charges_e": {"Si1": 0.62, "Br2": -0.64}, "work_function_eV": {"the_layer_alone": 4.65, "with_it": 4.69}, "wavenumbers_cm-1": "36 42 109 278 317 405", "structure_Å": "Si1 0.00 0.00 3.61; Br2 -0.15 0.19 5.86; Si(l) 0.14 2.09 2.39; Si(l) -2.08 -0.59 2.52; Si(l) 1.86 -1.32 2.86"}, "notes_on_the_results": {"doubts": ["SiBr* moves an atom of the slab or the layer by 1.34 Å, so it doesn't simply lie on the face as that was cut."]}, "run_times": ["a search for a fragment's layers with the learned potential PET-MAD (104 atoms): 2,033 s on 16 vCPUs (AMD EPYC).", "anneals by molecular dynamics, and relaxations with a learned potential, and not DFT (96 atoms): 96 s on one shared H100.", "relaxations with a learned potential, and not DFT, 2 runs (96 to 98 atoms): 3 to 14 s each on one shared H100.", "rev-vdW-DF2 relaxation of a slab in our DFT code, 9 runs (96 to 98 atoms): 106 to 278 s each on 16 vCPUs (AMD EPYC, Intel Xeon).", "rev-vdW-DF2 single point on a slab in our DFT code, with a search for lower electronic states, 4 runs (96 to 98 atoms): 51 to 782 s each on 16 vCPUs (AMD EPYC, Intel Xeon).", "a search for a fragment's poses with the learned potential PET-MAD (98 atoms): 222 s on 16 vCPUs (AMD EPYC).", "r²SCAN+rVV10 single point on a slab in our DFT code, with a search for lower electronic states, 2 runs (96 to 98 atoms): 280 to 314 s each on 16 vCPUs (AMD EPYC, Intel Xeon).", "optB88-vdW single point on a slab in our DFT code, with a search for lower electronic states, 2 runs (96 to 98 atoms): 57 to 88 s each on 16 vCPUs (AMD EPYC).", "RPBE single point on a slab in our DFT code, with a search for lower electronic states, 2 runs (96 to 98 atoms): 63 to 136 s each on 16 vCPUs (Intel Xeon).", "rev-vdW-DF2 force constants of an adsorbate by finite differences in our DFT code (98 atoms): 169 s on 16 vCPUs (AMD EPYC)."]}